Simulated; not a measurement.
{"formula": "K2GeF6", "space_group": "P6_3mc", "property": "surface energy and band edges", "of": {"face": "(1 0 -1 2)", "terminations": ["2 F, with F at 0.61 Å and F at 1.01 Å beneath it as cut", "F, with K at 0.31 Å and 2 F at 1.50 Å beneath it as cut"]}, "method": {"name": "r²SCAN on a slab", "program": "dft"}, "notes": ["The cut isn't flat, but goes round some atoms.", "The cut breaks 31.1 K–F (2.80 to 3.05 Å) bonds per nm², for the two new faces together.", "The slab's two sides differ, so its energy and stress are their means, and any pair of numbers is in the order of the terminations.", "The slab is bare and stoichiometric. A learned potential (PET-OMat) chose its cut.", "The remaining notes are on the crystal's structure and ground state.", "The gap of a halide in r²SCAN is typically 25 to 35% too narrow, by our tests."], "caution": "Some of these results are doubtful; see the notes after them.", "structure": {"cell": {"a": 5.696, "c": 9.26}, "sites": [["K", "2a", 0, 0, 0], ["K", "2b", "1/3", "2/3", 0.2237], ["Ge", "2b", "1/3", "2/3", 0.8402], ["F", "6c", 0.1811, 0.8189, 0.7327], ["F", "6c", 0.4817, 0.5183, 0.9546]], "relaxed_in": "r²SCAN", "starting_structure": "a calculated one from the Materials Project", "slab": {"atoms": 108, "thickness_A": 20.3, "surface_cell": {"a": 5.7, "b": 13.53, "gamma": 90.0}}}, "values": {"mean_surface_energy_J_per_m2": null, "ionisation_energy_eV": null, "electron_affinity_eV": null}, "ground_state": {"method": "r²SCAN", "program": "dft", "energy_above_hull_meV_per_atom": 0, "magnetic_order": "none"}, "notes_on_the_results": {"notes": ["As cut, the slab has an electric field inside, from a polar cut or from charge that passes between its sides, and it wasn't relaxed. Another termination of this face needn't have one. Such a field tilts a slab's levels, and makes its energy depend on its thickness. So its figures are unreliable, and none is given as a value."], "on_the_method": {"known_error": "None applies, since it gives no value."}}, "run_times": {"this_property": ["The learned potential PET-OMat, first guess at the structure, which DFT may not use (18 atoms): 10 s on 4 vCPUs (AMD EPYC).", "The learned potential PET-OMat, screening and relaxations of candidate slabs, 5 runs (at most 128 atoms): from 82 s to 6.0 min (both of those: 1 face) on 16 vCPUs, summing to 18 min.", "r²SCAN single point, 11 runs: from 18 s (54 atoms, 16 k-points, cell with vacuum) to 34 min (180 atoms, 25 k-points, cell with vacuum) on 16 vCPUs (Intel Xeon), summing to 50 min.", "r²SCAN single point, 3 runs: from 26 s (18 atoms, 64 k-points) to 77 s (54 atoms, 6 k-points, cell with vacuum) on 4 vCPUs (Intel Xeon), summing to 2.3 min.", "r²SCAN single point, 5 runs: from 11 s (18 atoms, 81 k-points) to 1.9 min (54 atoms, 12 k-points, cell with vacuum) on 4 vCPUs, summing to 2.9 min.", "r²SCAN relaxation in a fixed cell (54 atoms, 6 k-points, cell with vacuum, 5 steps): 2.0 min on 4 vCPUs (Intel Xeon Platinum 8488C).", "r²SCAN relaxation in a fixed cell, 3 runs (cell with vacuum, 5 steps): from 67 s (108 atoms, 4 k-points) to 93 s (72 atoms, 4 k-points) on 16 vCPUs (Intel Xeon), summing to 3.9 min.", "r²SCAN single point with band energies, 2 runs (cell with vacuum): 2.1 min (90 atoms, 12 k-points, bands at 18 k-points) and 3.4 min (108 atoms, 9 k-points, bands at 12 k-points) on 16 vCPUs (Intel Xeon).", "r²SCAN single point with band energies, 2 runs (18 atoms, bands at 1 k-point): 10 s (48 k-points) and 11 s (32 k-points) on 4 vCPUs (Intel Xeon).", "HSE06 single point, 3 runs: from 19 s (18 atoms, 32 k-points) to 2.3 min (54 atoms, 6 k-points, cell with vacuum) on 16 vCPUs (Intel Xeon), summing to 4.7 min.", "Together these used 22 vCPU-hours.", "These runs were for 7 cuts of its faces together."]}}